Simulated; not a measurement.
{"material": "amorphous SiO₂/largely crystalline HfO₂ with an oxide layer of 75% Ta and 25% Sr", "family": "dipole layers between amorphous silica and largely crystalline hafnia", "design": {"dopant": "Ta", "codopant": "Sr", "share": 25}, "added_cations_1e14_per_cm2": {"Sr": 1.81, "Ta": 5.44}, "method": "Learned potentials made this structure. NEP89 quenched the two films, and PET-MAD relaxed them, and then, with every mass set to 25 u, melted the middle of the stack at 5000 K, held it at 3200 K for 4.5 ps, cooled it to 1400 K in 9 ps and then to 100 K, and relaxed it. r²SCAN at 500 eV (PAW, Γ point, dipole correction) then relaxed it for up to 12 steps, towards 0.12 eV/Å. Atoms tagged 0 stayed where the potentials put them, and those tagged 2 moved as one body. The undoped stacks' and crystalline oxides' values were calculated beforehand in the DFT code, with the same PAW files. A threshold shift is the vacuum step of a blank, which is the same stack with a layer of HfO₂, less this stack's.", "check_against_measurements": "This method missed its check: for six elements, differences between mean shifts were 0.32 V off, where 0.25 was allowed and predicting no change gives 0.44. That supports a large change's direction, and not its size. The other quantities are unchecked. Measured with Sr alone, in other stacks: the most negative of five caps of unknown dose (Kirsch et al., Applied Physics Letters, 2008), whose shifts were 0.25 to 0.6 V in size (Sivasubramani et al., VLSI Symposium 2007).", "limits": "There is no silicon channel, gate metal or fixed charge, and the layer was put at the interface by hand. The potentials have no explicit long-range electrostatics. PET-MAD's energies favour large dipoles more than r²SCAN's do, so it probably exaggerates differences between layers. The slab's free faces can set its gap. The melt's height is fixed by an assumed volume for each oxide, which the added thickness mostly repeats.", "note": "This is one small glass. Its step scatters from glass to glass by 0.6 to 1.2 V, depending on the layer, so only the mean of many is a prediction. A state's shares are as the DFT code divides it among the atoms, and another division would give other shares.", "zero_of_the_shifts": "The blank only adds HfO₂ to HfO₂, which should shift nothing, yet its vacuum step lies 0.26 ± 0.05 V from that of the stack with no layer, for an unknown cause. So the zero of these shifts is unsure by about that much, and those from the blank were mostly more negative than the measured ones.", "threshold_shift_of_all_cells_V": {"mean": -0.465, "standard_error": 0.065, "cells": 127, "mean_from_the_stack_with_no_layer": -0.205}, "r2SCAN": {"vacuum_step_hafnia_less_silica_eV": -0.322, "slab_gap_eV": 3.803, "highest_filled_state_shares": {"O": 0.96, "Si": 0.0, "Hf": 0.04, "Ta": 0.0, "Sr": 0.0}, "lowest_empty_state_shares": {"O": 0.34, "Si": 0.01, "Hf": 0.05, "Ta": 0.59, "Sr": 0.0}, "threshold_shift_V": -0.646, "largest_force_left_eV_per_angstrom": 0.063, "dopants": {"Sr": {"effective_coordination_number": 6.61, "oxygen_bond_angstrom": 2.6, "share_of_its_oxygens_on_Si": 0.38, "share_of_its_oxygens_on_Hf": 0.54}, "Ta": {"effective_coordination_number": 5.01, "oxygen_bond_angstrom": 1.958, "share_of_its_oxygens_on_Si": 0.19, "share_of_its_oxygens_on_Hf": 0.59}}, "Si_O_Si_bridges": 45, "oxygens_on_one_Si": 6, "O_O_bonds": 0}, "structure_from_the_learned_potentials": {"cell_angstrom": [10.5, 10.5, 30.0], "elements": "O O O Si O O Si O O Si Si Si O O Si Si O Si O Si O Si Si Si O O Si O Si O O O Si Si O O Si O O Si O O Si O O O O O O O O O O Si O Si Si O O Si O O O O O O O O Si O O O O Hf Hf O O O O O O O O Hf Hf O O Hf O O O Hf O O O O Hf Hf O O O O Hf O Hf O O O Hf O Hf Hf O O O O O Hf Hf Hf O O O Hf Hf O O Hf O Hf O O O Hf O Hf O O O O Hf O Hf O O Ta O O Ta O O O Ta O Sr O Ta O Sr O O O Ta O Ta O O O O", "tags": "0110111100111100010000100000110111010111101111010000110011100111100010102121122122212112121111111122221112222122121112211221221112222211211222111111111111111111111111111", "positions_angstrom": [[9.99, 1.163, 5.611], [6.657, 1.359, 10.966], [4.097, 5.484, 12.869], [6.334, 0.602, 7.401], [10.478, 8.316, 9.534], [8.616, 5.258, 12.707], [9.923, 4.748, 13.544], [0.356, 9.435, 11.723], [8.33, 4.993, 8.104], [7.31, 4.896, 9.368], [0.092, 1.548, 9.428], [4.254, 8.51, 10.134], [8.214, 9.7, 10.939], [0.851, 2.481, 10.477], [10.016, 8.405, 7.992], [2.273, 7.023, 7.221], [2.165, 5.665, 6.323], [7.904, 6.466, 11.89], [5.89, 4.426, 8.687], [10.462, 2.546, 6.4], [2.137, 4.033, 8.392], [7.879, 7.685, 6.178], [3.998, 4.173, 11.874], [8.198, 4.75, 6.487], [9.816, 9.944, 7.491], [5.176, 10.099, 6.849], [4.969, 8.501, 7.071], [7.59, 0.715, 6.382], [6.882, 2.768, 11.735], [7.568, 6.242, 10.301], [8.616, 7.689, 7.615], [6.188, 10.196, 13.77], [1.218, 3.604, 11.537], [9.262, 9.269, 12.101], [2.608, 6.528, 8.746], [7.525, 3.757, 10.559], [9.007, 10.452, 6.166], [2.671, 3.327, 12.236], [3.819, 4.647, 10.331], [7.718, 0.493, 10.13], [3.823, 2.059, 15.884], [3.49, 7.952, 6.626], [4.885, 6.833, 12.449], [8.847, 7.711, 12.256], [9.059, 1.346, 9.874], [3.847, 0.216, 13.526], [8.546, 9.016, 5.414], [0.092, 3.58, 12.665], [6.987, 0.029, 8.766], [0.841, 7.789, 7.27], [8.214, 6.169, 5.644], [1.482, 3.083, 6.04], [4.55, 7.115, 10.897], [4.931, 9.7, 12.817], [6.249, 7.796, 6.333], [5.566, 3.624, 7.288], [2.476, 5.114, 9.548], [6.469, 6.503, 12.685], [1.002, 0.21, 9.459], [2.477, 4.132, 6.808], [10.492, 2.224, 7.983], [0.56, 5.881, 13.804], [4.93, 9.636, 11.165], [2.637, 8.854, 10.168], [5.384, 3.39, 12.105], [5.664, 2.043, 7.601], [4.088, 3.887, 6.66], [4.992, 8.235, 8.66], [1.066, 9.312, 10.257], [6.736, 4.058, 6.24], [1.317, 5.025, 10.696], [9.41, 3.754, 6.057], [3.433, 0.451, 22.572], [8.903, 0.442, 20.467], [2.021, 5.708, 23.057], [2.223, 0.435, 19.124], [2.232, 9.265, 20.908], [8.642, 2.209, 24.537], [8.643, 9.205, 24.538], [4.714, 5.667, 20.257], [0.906, 0.458, 22.772], [6.157, 3.959, 22.772], [0.584, 9.209, 24.584], [3.18, 8.082, 17.124], [9.937, 0.457, 24.164], [10.284, 0.345, 18.905], [2.695, 5.92, 17.305], [2.022, 9.208, 23.057], [4.423, 3.406, 18.477], [8.642, 5.709, 24.539], [1.592, 9.174, 17.408], [8.731, 3.911, 20.298], [2.278, 2.216, 20.911], [4.803, 2.278, 20.767], [7.507, 9.159, 20.918], [9.997, 5.595, 20.131], [6.179, 9.306, 19.312], [6.168, 2.132, 19.307], [8.685, 7.452, 22.58], [3.392, 9.206, 24.53], [8.685, 0.453, 22.581], [0.583, 2.209, 24.585], [3.717, 7.382, 20.5], [4.81, 9.163, 20.794], [1.111, 5.834, 18.928], [6.158, 0.46, 22.772], [3.432, 3.955, 22.574], [0.904, 3.958, 22.769], [4.685, 7.458, 24.159], [7.626, 5.749, 20.889], [7.273, 9.209, 23.065], [2.02, 2.209, 23.056], [10.061, 9.109, 20.647], [5.831, 2.208, 24.585], [10.315, 7.471, 15.861], [7.46, 0.468, 19.016], [9.989, 2.212, 20.699], [4.684, 0.457, 24.157], [9.937, 3.957, 24.163], [0.97, 2.122, 19.229], [9.831, 3.238, 18.442], [0.907, 7.457, 22.771], [6.158, 7.459, 22.774], [3.561, 3.99, 20.432], [4.685, 3.958, 24.158], [5.832, 5.708, 24.586], [2.212, 7.578, 19.123], [10.408, 3.282, 16.532], [4.977, 0.436, 18.92], [7.272, 2.209, 23.064], [3.39, 2.206, 24.527], [3.392, 5.709, 24.529], [0.585, 5.707, 24.584], [9.937, 7.457, 24.163], [6.469, 1.264, 15.714], [8.817, 7.384, 20.384], [3.434, 7.454, 22.572], [7.48, 2.172, 20.925], [2.259, 5.743, 20.915], [8.682, 3.956, 22.581], [7.272, 5.709, 23.066], [5.832, 9.21, 24.585], [3.66, 0.479, 20.518], [1.511, 2.343, 17.222], [7.741, 6.473, 16.394], [1.241, 6.138, 15.582], [4.554, 8.166, 13.279], [8.219, 9.463, 16.089], [8.828, 7.819, 16.93], [4.766, 7.909, 18.528], [9.006, 10.145, 13.438], [9.265, 1.621, 15.681], [3.338, 3.732, 16.812], [4.35, 9.605, 16.251], [6.853, 4.418, 14.606], [1.806, 4.211, 15.562], [4.732, 0.564, 15.223], [4.779, 4.566, 16.078], [6.059, 5.713, 18.199], [2.008, 4.01, 19.052], [9.373, 4.233, 14.964], [10.134, 7.695, 18.566], [1.017, 9.35, 19.254], [7.562, 2.533, 13.169], [8.076, 0.48, 14.901], [7.269, 3.763, 18.895], [2.556, 7.411, 15.315], [0.195, 5.32, 17.162], [7.618, 7.852, 18.692]]}, "structure_after_r2SCAN": {"cell_angstrom": [10.5, 10.5, 30.0], "elements": "O O O Si O O Si O O Si Si Si O O Si Si O Si O Si O Si Si Si O O Si O Si O O O Si Si O O Si O O Si O O Si O O O O O O O O O O Si O Si Si O O Si O O O O O O O O Si O O O O Hf Hf O O O O O O O O Hf Hf O O Hf O O O Hf O O O O Hf Hf O O O O Hf O Hf O O O Hf O Hf Hf O O O O O Hf Hf Hf O O O Hf Hf O O Hf O Hf O O O Hf O Hf O O O O Hf O Hf O O Ta O O Ta O O O Ta O Sr O Ta O Sr O O O Ta O Ta O O O O", "tags": "0110111100111100010000100000110111010111101111010000110011100111100010102121122122212112121111111122221112222122121112211221221112222211211222111111111111111111111111111", "positions_angstrom": [[9.99, 1.163, 5.611], [6.628, 1.386, 10.921], [4.067, 5.564, 12.844], [6.334, 0.602, 7.401], [10.45, 8.296, 9.535], [8.525, 5.284, 12.385], [9.833, 4.909, 13.258], [0.325, 9.431, 11.727], [8.33, 4.993, 8.104], [7.31, 4.896, 9.368], [0.087, 1.566, 9.437], [4.198, 8.533, 10.08], [8.229, 9.711, 10.842], [0.904, 2.464, 10.473], [10.016, 8.405, 7.992], [2.273, 7.023, 7.221], [2.165, 5.665, 6.323], [7.806, 6.585, 11.774], [5.89, 4.426, 8.687], [10.462, 2.546, 6.4], [2.137, 4.033, 8.392], [7.879, 7.685, 6.178], [3.993, 4.234, 11.881], [8.198, 4.75, 6.487], [9.816, 9.944, 7.491], [5.176, 10.099, 6.849], [4.969, 8.501, 7.071], [7.59, 0.715, 6.382], [6.852, 2.786, 11.69], [7.447, 6.307, 10.204], [8.616, 7.689, 7.615], [6.041, 10.456, 13.552], [1.229, 3.613, 11.522], [9.219, 9.334, 12.073], [2.608, 6.528, 8.746], [7.521, 3.76, 10.537], [9.007, 10.452, 6.166], [2.675, 3.374, 12.246], [3.829, 4.656, 10.323], [7.719, 0.528, 10.104], [3.588, 2.421, 15.448], [3.49, 7.952, 6.626], [4.815, 6.938, 12.42], [8.742, 7.793, 12.248], [9.044, 1.422, 9.885], [3.683, 0.369, 13.238], [8.546, 9.016, 5.414], [0.042, 3.628, 12.588], [6.987, 0.029, 8.766], [0.841, 7.789, 7.27], [8.214, 6.169, 5.644], [1.482, 3.083, 6.04], [4.46, 7.156, 10.87], [4.816, 9.84, 12.664], [6.249, 7.796, 6.333], [5.566, 3.624, 7.288], [2.484, 5.116, 9.54], [6.403, 6.605, 12.617], [0.941, 0.198, 9.455], [2.477, 4.132, 6.808], [10.492, 2.224, 7.983], [0.41, 6.108, 13.384], [4.884, 9.696, 11.027], [2.586, 8.863, 10.116], [5.398, 3.46, 12.128], [5.664, 2.043, 7.601], [4.088, 3.887, 6.66], [4.992, 8.235, 8.66], [1.022, 9.305, 10.261], [6.736, 4.058, 6.24], [1.319, 5.026, 10.671], [9.41, 3.754, 6.057], [3.122, 0.772, 22.131], [8.605, 0.765, 20.032], [1.709, 6.029, 22.616], [1.944, 0.734, 18.699], [1.927, 9.55, 20.461], [8.33, 2.531, 24.095], [8.332, 9.526, 24.096], [4.411, 5.996, 19.859], [0.594, 0.78, 22.33], [5.845, 4.281, 22.331], [0.272, 9.53, 24.142], [2.89, 8.434, 16.713], [9.626, 0.779, 23.723], [10.002, 0.682, 18.49], [2.482, 6.168, 16.9], [1.71, 9.529, 22.616], [4.125, 3.758, 18.076], [8.331, 6.031, 24.098], [1.276, 9.481, 16.962], [8.436, 4.227, 19.863], [2.005, 2.511, 20.496], [4.52, 2.599, 20.329], [7.201, 9.481, 20.473], [9.698, 5.93, 19.725], [5.886, 9.631, 18.868], [5.884, 2.452, 18.862], [8.373, 7.774, 22.138], [3.08, 9.527, 24.089], [8.374, 0.775, 22.139], [0.272, 2.53, 24.143], [3.419, 7.72, 20.07], [4.519, 9.5, 20.359], [0.83, 6.146, 18.575], [5.846, 0.782, 22.33], [3.12, 4.276, 22.132], [0.592, 4.279, 22.328], [4.373, 7.779, 23.717], [7.314, 6.066, 20.427], [6.962, 9.53, 22.623], [1.708, 2.53, 22.615], [9.759, 9.426, 20.213], [5.52, 2.53, 24.144], [10.008, 7.726, 15.392], [7.175, 0.79, 18.581], [9.697, 2.526, 20.302], [4.373, 0.778, 23.716], [9.626, 4.279, 23.722], [0.706, 2.426, 18.869], [9.572, 3.582, 18.071], [0.595, 7.779, 22.329], [5.847, 7.781, 22.332], [3.286, 4.315, 20.025], [4.373, 4.279, 23.716], [5.52, 6.029, 24.144], [1.929, 7.894, 18.661], [10.22, 3.565, 16.207], [4.688, 0.767, 18.485], [6.96, 2.53, 22.622], [3.078, 2.528, 24.086], [3.08, 6.031, 24.087], [0.273, 6.028, 24.142], [9.626, 7.778, 23.722], [6.247, 1.582, 15.46], [8.503, 7.71, 19.951], [3.122, 7.775, 22.131], [7.183, 2.504, 20.474], [1.963, 6.109, 20.489], [8.371, 4.278, 22.139], [6.961, 6.03, 22.624], [5.52, 9.532, 24.144], [3.383, 0.801, 20.086], [1.328, 2.68, 16.886], [7.439, 6.755, 15.975], [0.972, 6.44, 15.201], [4.512, 8.306, 13.202], [7.952, 9.765, 15.764], [8.538, 8.112, 16.504], [4.47, 8.221, 18.12], [8.911, 10.34, 13.286], [9.063, 1.936, 15.438], [3.109, 4.125, 16.401], [4.073, 9.974, 15.971], [6.749, 4.668, 14.511], [1.565, 4.506, 15.155], [4.515, 0.903, 14.923], [4.61, 4.889, 15.71], [5.776, 6.058, 17.83], [1.685, 4.331, 18.742], [9.218, 4.551, 14.688], [9.83, 8.023, 18.137], [0.713, 9.664, 18.821], [7.551, 2.481, 13.118], [7.87, 0.866, 14.568], [6.994, 4.069, 18.423], [2.29, 7.717, 14.933], [-0.018, 5.642, 16.789], [7.313, 8.158, 18.26]]}, "run_times": ["melt and quench of 2 cells with the learned potential PET-MAD, 64 runs (169 atoms): 2,132 to 3,980 s each on 4 vCPUs (AMD EPYC, Intel Xeon).", "r²SCAN relaxation, 128 runs (169 atoms): 130 to 752 s each on 16 vCPUs (AMD EPYC, Intel Xeon).", "HSE06 single point, 4 runs (169 atoms): 419 to 652 s each on 16 vCPUs (AMD EPYC)."]}